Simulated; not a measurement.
{"molecule": "HfCl3I", "what": "How trichloroiodohafnium ionises, takes up an electron and breaks into ions, in the gas", "formula": "Cl3HfI", "about": "Each species is calculated as one molecule in vacuum, in its lowest form found. Molecules are chosen to fill series, and some have never been made.", "series": ["The ions of MCl3I, in the gas", "The ions of HfCl3X, in the gas", "The ions of HfClₙI, in the gas", "The ions of HfCl₄₋ₙIₙ, in the gas", "Ions by the loss of Cl from MCl3I, in the gas", "Ions by the loss of Cl from HfCl3X, in the gas", "Ions by the loss of Cl from HfClₙI, in the gas", "Ions by the loss of I from MCl3I, in the gas", "Ions by the loss of X from HfCl3X, in the gas", "Ions by the loss of I from HfClₙI, in the gas"], "method": {"program": "PySCF 2.15.1, with density fitting. Our own code converges most of its orbitals, by direct minimisation, moves the atoms, and does some of its sums in a faster order.", "structures": "Relaxed in ωB97X-D3(BJ) and def2-TZVP (def2-SVP on C and H past 12 atoms), with core potentials beyond Kr, and with diffuse s and p functions for an anion. Differences of its forces gave the harmonic vibrations. Hirshfeld's charges and spins rest on spherical, spin-restricted Hartree–Fock atoms in their ground configurations, with fractional fillings.", "search": "A neutral's shapes, conformers and spins were searched with the learned potential OrbMol-v2, and then with DFT. Each ion was relaxed in its likely spins, first in def2-SVP, from the neutral's structure, from forms that the potential proposed and, with up to 8 atoms, from stretched and bent ones. It's the lowest form that any start reached, even if its bonds changed. Other isomers weren't searched for, and may lie lower.", "energies": "Differences of single points on those structures, with all electrons and scalar relativity (X2C), in x2c-TZVPPall with diffuse s, p and d functions (on H, x2c-TZVPall with a diffuse s). Each electronic state is the lowest found in ωB97X-D3(BJ), and the other methods start from it. Open shells are unrestricted, and so is a singlet where that was found to lower it. The main method is ωB97M-V, whose VV10 term is added after convergence, and B2GP-PLYP is a double hybrid. Each species has the spin that is lowest in ωB97M-V, unless all three other functionals put another lower. PBE0, and r²SCAN more so, tend to spread a hole or an extra electron too widely, which makes such ions too stable. An anion counts only if it holds its electron, in ωB97M-V and at its own structure, since the energy of one that doesn't depends on the basis.", "CCSD(T)": "On BHandHLYP's determinant of the same state, in x2c-QZVPPall with diffuse s to f functions (on H, x2c-TZVPPall with diffuse s and p). The empty orbitals are cut to the natural ones with fillings over about 10⁻⁴, and MP2 adds the rest. The valence is correlated, with the outer core of groups 1 to 12 and the filled d shell of groups 13 and 14. It isn't extrapolated to a complete basis.", "shared_terms": "Every method's value includes the same spin–orbit shift, from two-component X2C with Boettger's screening, in a split-valence basis, with 30% exact and 70% non-collinear Slater exchange, whose spin part is scaled where a transition metal's spin would otherwise change. In tests that scaling itself lowered a state by up to 0.14 eV (2% of an ionisation energy), and which states had it isn't recorded. The shift can also miss much of a degenerate level's lowering, which matters most in small radicals of heavy metals. Adiabatic values and thresholds are for 0 K, with the same unscaled zero-point energies. Vertical ones have none. An affinity is positive where the anion lies below the neutral.", "neutrals_whose_search_was_refined_in_PBE0-D3(BJ)_in_dft": ["HfCl3I", "HfCl2I", "HfCl3"]}, "checks_against_measurements": ["On 24 measured vertical ionisation energies of transition metals' compounds (d⁰ and d¹⁰ halides and oxides, metallocenes and two carbonyls), ωB97M-V is off by a mean of 0.22 eV (2.3%), which passes the limit of 5% that was set beforehand, as do its trends. It had no case like this one, so this counts as unchecked.", "On 23 measured adiabatic ionisation energies of transition metals' compounds (small oxides, carbonyls, Cp compounds and three monofluorides), ωB97M-V is off by a mean of 0.22 eV (2.9%), which passes the limit of 5% that was set beforehand, as do its trends. It had no case like this one, so this counts as unchecked.", "On 36 measured adiabatic electron affinities of transition metals' compounds (mostly oxides and carbonyls, with only two halides), ωB97M-V is off by a mean of 0.20 eV (9.8%), which passes the limit of 12% that was set beforehand, as do its trends. It had no case like this one, so this counts as unchecked.", "On 14 measured vertical detachment energies (two thirds of them of metal halides' closed-shell anions), ωB97M-V is off by a mean of 0.13 eV (2.7%), but that is too few to judge. It gave no value for 1 more. Its mean signed error is -2.0%, and its largest is 0.22 eV. Its differences between related molecules are 17% off, and 5 of the 5 that are clearly not zero have the right sign. The other methods' mean errors are PBE0-D3(BJ) 11.1% on 14, r²SCAN-D4 15.0% on 14, B2GP-PLYP-D3(BJ) 5.4% on 14, CCSD(T) 1.2% on 14.", "On 16 measured thresholds of dissociative ionisation (of halomethanes, three hydrides and three carbonyls), ωB97M-V is off by a mean of 0.25 eV (2.1%), which passes the limit of 3% that was set beforehand, as do its trends. It had no case like this one, so this counts as unchecked.", "Vertical affinities and the other thresholds have no check of their own."], "check_of_the_search": "120 of these molecules, of up to 25 atoms, were drawn at random and calculated again from other starts, with twice the search. Of 63 main-group ones, 59 kept their ionisation energies and adiabatic affinity within 0.05 eV (about 0.5% of an ionisation energy), and in 1 a value changed by over 0.2 eV or only one search found the ion. Of 57 with a transition metal, 54 kept their ionisation energies and adiabatic affinity within 0.05 eV (about 0.5% of an ionisation energy), and in none a value changed by over 0.2 eV or only one search found the ion.", "check_in_a_second_code": "Psi4 1.11 repeated ωB97M-V's single points for 56 small molecules drawn at random, from its own first guess and with no search for the electronic state. Of 99 adiabatic ionisation energies and affinities, 88 agree within 0.02 eV (about 0.2% of an ionisation energy, or 1% of an affinity), and 9 differ by over 0.1 eV. In 8 of those Psi4's total energies are the higher, as they would be if it stopped in a higher state. The median difference is 0.3 meV. ", "doubts": ["ωB97X-D3(BJ)'s bonds from iodine to heavy atoms are often 1 to 2% shorter than PBE0-D3(BJ)'s, and probably too short and stiff. We estimate that this lowers every method's vertical affinity and detachment energy by about 0.05 eV for each iodine, and by up to 0.3 eV (10 to 17%) in SnI4.", "Some of these results are doubtful; see the notes after them."], "ionisation": {"vertical_ionisation_energy": {"eV": {"ωB97M-V": 10.18, "PBE0-D3(BJ)": 10.12, "r²SCAN-D4": 10.01, "B2GP-PLYP-D3(BJ)": 10.2, "CCSD(T)": 10.26}, "agreement": "They agree on its sign, and span 0.25 eV (2% of ωB97M-V's).", "of_which_eV": {"spin–orbit": -0.28}}, "adiabatic_ionisation_energy": {"eV": {"ωB97M-V": 9.85, "PBE0-D3(BJ)": 9.83, "r²SCAN-D4": 9.82, "B2GP-PLYP-D3(BJ)": 9.89, "CCSD(T)": 9.94}, "agreement": "They agree on its sign, and span 0.12 eV (1% of ωB97M-V's).", "of_which_eV": {"zero-point": -0.01, "spin–orbit": -0.2}}, "the_ion's_relaxation_from_the_neutral's_structure_in_ωB97M-V_eV": -0.41, "the_orbital_that_is_emptied_in_ωB97M-V": {"percent_on": {"I 5p": 87, "Cl 3p": 8, "Hf 5d": 5}, "rms_radius_Å": 1.8, "without_that_electron_it_is_a": "doublet"}}, "attachment": {"vertical_electron_affinity": {"eV": {"ωB97M-V": 0.89, "PBE0-D3(BJ)": 0.83, "r²SCAN-D4": 0.75, "B2GP-PLYP-D3(BJ)": 0.67, "CCSD(T)": 0.69}, "agreement": "They agree on its sign, and span 0.22 eV (25% of ωB97M-V's).", "of_which_eV": {"spin–orbit": 0.08}}, "adiabatic_electron_affinity": {"eV": {"ωB97M-V": 1.34, "PBE0-D3(BJ)": 1.26, "r²SCAN-D4": 1.25, "B2GP-PLYP-D3(BJ)": 1.17, "CCSD(T)": 1.25}, "agreement": "They agree on its sign, and span 0.17 eV (13% of ωB97M-V's).", "of_which_eV": {"zero-point": 0.02, "spin–orbit": -0.02}}, "anion's_vertical_detachment_energy": {"eV": {"ωB97M-V": 2.27, "PBE0-D3(BJ)": 2.2, "r²SCAN-D4": 2.2, "B2GP-PLYP-D3(BJ)": 2.1, "CCSD(T)": 2.12}, "agreement": "They agree on its sign, and span 0.17 eV (7% of ωB97M-V's).", "of_which_eV": {"spin–orbit": 0.01}}, "the_ion's_relaxation_from_the_neutral's_structure_in_ωB97M-V_eV": -0.53, "the_extra_electron's_orbital_in_the_relaxed_anion_in_ωB97M-V": {"percent_on": {"Hf 5d": 61, "Hf 6s": 16, "Cl 3p": 8, "I 5p": 5, "beyond the free atoms' filled and partly filled shells": 10}, "rms_radius_Å": 1.8, "without_that_electron_it_is_a": "singlet"}}, "breaking": {"a_threshold_is": "The least energy that an electron has to bring, for two parts at rest in their lowest forms. An ion can appear later than that, since no barrier or rate of breaking is calculated, and attachment happens only at the molecule's resonances, which aren't calculated either. A negative threshold means that the step gives out energy. To break a bond into neutrals or an ion pair, an electron usually has to excite the molecule first, which can take several eV more than the energy given. Only the breaks that are listed were calculated, and another, such as one within a ligand or the loss of H2 or HX, may need less.", "breaks": [{"parts": [{"species": "HfCl2I", "name": "dichloroiodohafnium", "spins": {"HfCl2I": "doublet", "HfCl2I⁺": "singlet", "HfCl2I⁻": "singlet"}, "in_ωB97M-V_eV": {"adiabatic ionisation energy": 7.64, "adiabatic electron affinity": 1.38}}, {"species": "Cl", "name": "chlorine atom", "spins": {"Cl": "doublet", "Cl⁺": "triplet", "Cl⁻": "singlet"}, "in_ωB97M-V_eV": {"adiabatic ionisation energy": 12.99, "adiabatic electron affinity": 3.59}}], "thresholds": [{"bond dissociation energy at 0 K": "HfCl3I → HfCl2I + Cl", "eV": {"ωB97M-V": 5.21, "PBE0-D3(BJ)": 5.18, "r²SCAN-D4": 5.24, "B2GP-PLYP-D3(BJ)": 5.26, "CCSD(T)": 5.19}, "agreement": "They agree on its sign, and span 0.08 eV (2% of ωB97M-V's).", "of_which_eV": {"zero-point": -0.04, "spin–orbit": -0.03}}, {"dissociative ionisation": "e⁻ + HfCl3I → HfCl2I⁺ + Cl + 2 e⁻", "eV": {"ωB97M-V": 12.85, "PBE0-D3(BJ)": 12.75, "r²SCAN-D4": 12.84, "B2GP-PLYP-D3(BJ)": 12.8, "CCSD(T)": 12.8}, "agreement": "They agree on its sign, and span 0.10 eV (1% of ωB97M-V's).", "of_which_eV": {"zero-point": -0.03, "spin–orbit": -0.05}, "dissociation_energy_of_HfCl3I⁺_into_these_in_ωB97M-V_eV": 3.01}, {"dissociative ionisation": "e⁻ + HfCl3I → HfCl2I + Cl⁺ + 2 e⁻", "eV": {"ωB97M-V": 18.2, "PBE0-D3(BJ)": 18.15, "r²SCAN-D4": 18.27, "B2GP-PLYP-D3(BJ)": 18.15, "CCSD(T)": 18.09}, "agreement": "They agree on its sign, and span 0.18 eV (1% of ωB97M-V's).", "of_which_eV": {"zero-point": -0.04, "spin–orbit": 0.0}, "dissociation_energy_of_HfCl3I⁺_into_these_in_ωB97M-V_eV": 8.35}, {"dissociative attachment": "e⁻ + HfCl3I → HfCl2I⁻ + Cl", "eV": {"ωB97M-V": 3.83, "PBE0-D3(BJ)": 3.95, "r²SCAN-D4": 4.1, "B2GP-PLYP-D3(BJ)": 3.91, "CCSD(T)": 3.72}, "agreement": "They agree on its sign, and span 0.38 eV (10% of ωB97M-V's).", "of_which_eV": {"zero-point": -0.06, "spin–orbit": -0.05}, "dissociation_energy_of_HfCl3I⁻_into_these_in_ωB97M-V_eV": 5.17}, {"dissociative attachment": "e⁻ + HfCl3I → HfCl2I + Cl⁻", "eV": {"ωB97M-V": 1.63, "PBE0-D3(BJ)": 1.66, "r²SCAN-D4": 1.67, "B2GP-PLYP-D3(BJ)": 1.75, "CCSD(T)": 1.67}, "agreement": "They agree on its sign, and span 0.12 eV (7% of ωB97M-V's).", "of_which_eV": {"zero-point": -0.04, "spin–orbit": 0.01}, "dissociation_energy_of_HfCl3I⁻_into_these_in_ωB97M-V_eV": 2.97}, {"ion pair": "e⁻ + HfCl3I → HfCl2I⁺ + Cl⁻ + e⁻", "eV": {"ωB97M-V": 9.27, "PBE0-D3(BJ)": 9.23, "r²SCAN-D4": 9.27, "B2GP-PLYP-D3(BJ)": 9.29, "CCSD(T)": 9.28}, "agreement": "They agree on its sign, and span 0.06 eV (1% of ωB97M-V's).", "of_which_eV": {"zero-point": -0.03, "spin–orbit": -0.01}}]}, {"parts": [{"species": "HfCl3", "name": "hafnium trichloride", "spins": {"HfCl3": "doublet", "HfCl3⁺": "singlet", "HfCl3⁻": "singlet"}, "in_ωB97M-V_eV": {"adiabatic ionisation energy": 7.78, "adiabatic electron affinity": 1.34}}, {"species": "I", "name": "iodine atom", "spins": {"I": "doublet", "I⁺": "triplet", "I⁻": "singlet"}, "in_ωB97M-V_eV": {"adiabatic ionisation energy": 10.32, "adiabatic electron affinity": 2.92}}], "thresholds": [{"bond dissociation energy at 0 K": "HfCl3I → HfCl3 + I", "eV": {"ωB97M-V": 3.59, "PBE0-D3(BJ)": 3.7, "r²SCAN-D4": 3.7, "B2GP-PLYP-D3(BJ)": 3.83, "CCSD(T)": 3.65}, "agreement": "They agree on its sign, and span 0.24 eV (7% of ωB97M-V's).", "of_which_eV": {"zero-point": -0.03, "spin–orbit": -0.26}}, {"dissociative ionisation": "e⁻ + HfCl3I → HfCl3⁺ + I + 2 e⁻", "eV": {"ωB97M-V": 11.37, "PBE0-D3(BJ)": 11.45, "r²SCAN-D4": 11.48, "B2GP-PLYP-D3(BJ)": 11.59, "CCSD(T)": 11.45}, "agreement": "They agree on its sign, and span 0.22 eV (2% of ωB97M-V's).", "of_which_eV": {"zero-point": -0.01, "spin–orbit": -0.28}, "dissociation_energy_of_HfCl3I⁺_into_these_in_ωB97M-V_eV": 1.53}, {"dissociative ionisation": "e⁻ + HfCl3I → HfCl3 + I⁺ + 2 e⁻", "eV": {"ωB97M-V": 13.92, "PBE0-D3(BJ)": 14.06, "r²SCAN-D4": 14.09, "B2GP-PLYP-D3(BJ)": 14.1, "CCSD(T)": 13.91}, "agreement": "They agree on its sign, and span 0.19 eV (1% of ωB97M-V's).", "of_which_eV": {"zero-point": -0.03, "spin–orbit": -0.47}, "dissociation_energy_of_HfCl3I⁺_into_these_in_ωB97M-V_eV": 4.07}, {"dissociative attachment": "e⁻ + HfCl3I → HfCl3⁻ + I", "eV": {"ωB97M-V": 2.26, "PBE0-D3(BJ)": 2.5, "r²SCAN-D4": 2.6, "B2GP-PLYP-D3(BJ)": 2.5, "CCSD(T)": 2.2}, "agreement": "They agree on its sign, and span 0.40 eV (18% of ωB97M-V's).", "of_which_eV": {"zero-point": -0.05, "spin–orbit": -0.27}, "dissociation_energy_of_HfCl3I⁻_into_these_in_ωB97M-V_eV": 3.59}, {"dissociative attachment": "e⁻ + HfCl3I → HfCl3 + I⁻", "eV": {"ωB97M-V": 0.67, "PBE0-D3(BJ)": 0.73, "r²SCAN-D4": 0.7, "B2GP-PLYP-D3(BJ)": 0.92, "CCSD(T)": 0.71}, "agreement": "They agree on its sign, and span 0.25 eV (37% of ωB97M-V's).", "of_which_eV": {"zero-point": -0.03, "spin–orbit": 0.05}, "dissociation_energy_of_HfCl3I⁻_into_these_in_ωB97M-V_eV": 2.01}, {"ion pair": "e⁻ + HfCl3I → HfCl3⁺ + I⁻ + e⁻", "eV": {"ωB97M-V": 8.45, "PBE0-D3(BJ)": 8.48, "r²SCAN-D4": 8.48, "B2GP-PLYP-D3(BJ)": 8.68, "CCSD(T)": 8.51}, "agreement": "They agree on its sign, and span 0.23 eV (3% of ωB97M-V's).", "of_which_eV": {"zero-point": -0.01, "spin–orbit": 0.03}}]}], "notes": ["In ωB97M-V the lowest dissociative ionisation here is e⁻ + HfCl3I → HfCl3⁺ + I + 2 e⁻, at 11.37 eV. It's the lowest in the other methods too.", "In ωB97M-V the lowest dissociative attachment here is e⁻ + HfCl3I → HfCl3 + I⁻, at 0.67 eV. It's the lowest in the other methods too."]}, "structures": [{"species": "HfCl3I", "spin": "singlet", "in_ωB97X-D3(BJ)": {"parts": [{"part": "Hf", "count": 1, "Hirshfeld_charge_e": 0.58}, {"part": "Cl", "count": 3, "distances_Å": {"Hf–Cl": 2.312}, "Hirshfeld_charge_e": -0.16}, {"part": "I", "count": 1, "distances_Å": {"Hf–I": 2.648}, "Hirshfeld_charge_e": -0.1}], "angles_degrees": {"Cl–Hf–Cl": [109], "Cl–Hf–I": [109, 110]}, "zero_point_energy_eV": 0.117, "harmonic_wavenumbers_cm⁻¹": "74 76 96 100 102 227 397 404 405", "atoms_Å": "Hf 0.000 0.000 0.000; Cl 1.685 -1.248 -0.974; Cl 0.690 2.198 0.194; Cl -0.468 -0.847 2.100; I -2.174 -0.112 -1.508"}}, {"species": "HfCl3I⁺", "spin": "doublet", "⟨S²⟩_in_ωB97M-V": 0.75, "starts_relaxed": {"by the learned potential": 22, "by DFT": 9}, "in_ωB97X-D3(BJ)": {"parts": [{"part": "Hf", "count": 1, "Hirshfeld_charge_e": 0.73, "Hirshfeld_spin": 0.01}, {"part": "Cl", "count": 2, "distances_Å": {"Hf–Cl": 2.276}, "Hirshfeld_charge_e": -0.07, "Hirshfeld_spin": 0.0}, {"part": "Cl", "count": 1, "distances_Å": {"Hf–Cl": 2.296}, "Hirshfeld_charge_e": -0.05, "Hirshfeld_spin": 0.1}, {"part": "I", "count": 1, "distances_Å": {"Hf–I": 2.812}, "Hirshfeld_charge_e": 0.47, "Hirshfeld_spin": 0.89}], "angles_degrees": {"Cl–Hf–Cl": [116], "Cl–Hf–I": [84, 110]}, "zero_point_energy_eV": 0.111, "harmonic_wavenumbers_cm⁻¹": "31 53 60 93 97 172 412 434 442", "atoms_Å": "Hf 0.000 0.000 0.000; Cl 1.519 -1.295 -1.094; Cl 0.513 2.214 0.133; Cl -0.989 -0.931 1.852; I -2.548 -0.326 -1.144"}}, {"species": "HfCl3I⁻", "spin": "doublet", "⟨S²⟩_in_ωB97M-V": 0.75, "starts_relaxed": {"by the learned potential": 22, "by DFT": 10}, "in_ωB97X-D3(BJ)": {"parts": [{"part": "Hf", "count": 1, "Hirshfeld_charge_e": 0.31, "Hirshfeld_spin": 0.83}, {"part": "Cl", "count": 3, "distances_Å": {"Hf–Cl": 2.408}, "Hirshfeld_charge_e": -0.33, "Hirshfeld_spin": 0.04}, {"part": "I", "count": 1, "distances_Å": {"Hf–I": 2.768}, "Hirshfeld_charge_e": -0.34, "Hirshfeld_spin": 0.06}], "angles_degrees": {"Cl–Hf–Cl": [98, 138], "Cl–Hf–I": [96, 97, 138]}, "zero_point_energy_eV": 0.095, "harmonic_wavenumbers_cm⁻¹": "47 70 72 92 110 174 319 326 329", "atoms_Å": "Hf 0.000 0.000 0.000; Cl -2.225 0.885 -0.245; Cl 1.217 2.056 -0.255; Cl 1.497 -1.439 -1.218; I -0.601 -1.791 2.024"}}], "notes_on_the_results": {"doubts": ["The spin–orbit shift, which is only rough for a transition metal's ions, is 0.47 eV for e⁻ + HfCl3I → HfCl3 + I⁺ + 2 e⁻."]}, "run_times": ["ωB97X-D3(BJ) relaxations of a neutral species, with its vibrations, and its single points in four functionals and with spin–orbit coupling, and its ions at that structure, its Hartree–Fock orbitals and its dipole in small fields, in PySCF, 2 runs (4 to 5 atoms): 417 to 558 s each on 8 vCPUs (Intel Xeon).", "CCSD(T) in a quadruple-zeta basis, in PySCF, 18 runs (4 to 5 atoms): 78 to 2,931 s each on 16 vCPUs (AMD EPYC, Intel Xeon).", "search over the ions' shapes, conformers and spins, with the learned potential OrbMol-v2, 3 runs (4 to 5 atoms): 16 to 28 s each on 4 vCPUs (AMD EPYC).", "ωB97X-D3(BJ) relaxations of a cation, with its vibrations, and its single points in four functionals and with spin–orbit coupling, in PySCF, 2 runs (4 to 5 atoms): 491 to 633 s each on 8 vCPUs (AMD EPYC).", "ωB97X-D3(BJ) relaxations of an anion, with its vibrations, and its single points in four functionals and with spin–orbit coupling, in PySCF, 2 runs (4 to 5 atoms): 666 to 918 s each on 8 vCPUs (AMD EPYC, Intel Xeon).", "ωB97X-D3(BJ) relaxations of a neutral species, with its vibrations, and its single points in four functionals and with spin–orbit coupling, and its ions at that structure, its Hartree–Fock orbitals and its dipole in small fields, in PySCF, 3 runs (1 to 4 atoms): 20 to 545 s each on 4 vCPUs (AMD EPYC).", "CCSD(T) in a quadruple-zeta basis, in PySCF, 6 runs (1 atoms): 6 to 45 s each on 4 vCPUs (AMD EPYC).", "ωB97X-D3(BJ) relaxations of a cation, with its vibrations, and its single points in four functionals and with spin–orbit coupling, in PySCF, 3 runs (1 to 4 atoms): 14 to 374 s each on 4 vCPUs (AMD EPYC).", "ωB97X-D3(BJ) relaxations of an anion, with its vibrations, and its single points in four functionals and with spin–orbit coupling, in PySCF, 3 runs (1 to 4 atoms): 13 to 726 s each on 4 vCPUs (AMD EPYC)."]}